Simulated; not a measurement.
{"formula": "CePt2AlSi", "space_group": "P4/nmm", "property": "orbital make-up of the electronic states", "method": {"name": "r²SCAN, with Löwdin's projections of the states", "program": "our DFT code", "known_error": "In our tests on 61 crystals, our DFT code and VASP agreed within 0.05 eV on a centre and 1 point on a share nine times in ten, but another choice of orbitals often changes a share by 10 to 60% of itself, and typically moves a centre by 0.1 eV, or by 0.3 for an early metal's d and 0.7 for a metal's p."}, "notes": ["Our DFT code projects the states on free atoms' orbitals, made orthogonal by Löwdin's method, and our own script averages over energy, so counts and shares are approximate.", "A shell's centre is the mean energy of the middle 80% of its filled states, over all its element's atoms, and its marks are the means around their 10% and 90% points. Its count includes its share of the bonds, so a formally empty shell has one too.", "Energies are from the Fermi level, and states are counted down to −12 eV, or −17 for Ce 5d, Al 3p and Si 3p. A shell may have gaps between its marks, so its centre is a mean and needn't be a level. Weight in a distant band can pull a mark far out, and the centre too.", "Densities of states are of both spins, and are converged to about 5%, except beside narrow peaks and in dips. Those at the Fermi level are averaged over about 0.1 eV, so beside a steep edge they take in its tail.", "The rest of the states lies in shells that aren't named, such as most elements' outer s, or in no orbital, as between the atoms. Most metals' empty p shells aren't projected on, so their neighbours' counts and shares take in part of that weight.", "The d shell of Ce is wide enough to take in part of the neighbours' states, so its weight in the filled states and at the Fermi level can be too high.", "These states are calculated without spin–orbit coupling, which would split Ce 4f and Pt 5d.", "The remaining notes are on the crystal's structure and ground state.", "r²SCAN leaves the 4f electron of trivalent Ce at the Fermi level, which can make an insulator a metal. A partly filled 4f shell has several states in r²SCAN, and a calculation can end in one that is up to 0.1 eV per atom above the lowest.", "r²SCAN can give a metal moments that are too large, or that the real one lacks, and can choose the wrong order."], "structure": {"origin_choice": 2, "cell": {"a": 4.254, "c": 10.161}, "sites": [["Ce", "2c", 0.25, 0.25, 0.2476], ["Pt", "2a", 0.75, 0.25, 0], ["Pt", "2c", 0.25, 0.25, 0.6391], ["Al", "2b", 0.75, 0.25, 0.5], ["Si", "2c", 0.25, 0.25, 0.8737]], "relaxed_in": "r²SCAN", "starting_structure": "a calculated one from the Open Quantum Materials Database"}, "values": {"filled_shells": {"Ce 5d": {"electrons_per_atom": 2.2, "centre_eV": -2.76, "lower_mark_eV": -7.2, "upper_mark_eV": -0.3}, "Ce 4f": {"electrons_per_atom": 1.1, "centre_eV": -0.43, "lower_mark_eV": -2.4, "upper_mark_eV": -0.1}, "Pt 5d": {"electrons_per_atom": 8.9, "centre_eV": -4.08, "lower_mark_eV": -5.8, "upper_mark_eV": -2.2}, "Al 3p": {"electrons_per_atom": 2.1, "centre_eV": -3.19, "lower_mark_eV": -7.0, "upper_mark_eV": -0.3}, "Si 3p": {"electrons_per_atom": 2.8, "centre_eV": -4.06, "lower_mark_eV": -6.5, "upper_mark_eV": -0.6}}, "states_at_the_fermi_level_per_eV_per_atom": 0.66, "mean_states_per_eV_per_atom_in_ranges_from_the_fermi_level": {"−1.5 to 0 eV": 0.64, "−0.3 to 0 eV": 0.88, "0 to 0.3 eV": 0.68, "0 to 1.5 eV": 1.65}, "shares_at_the_fermi_level_percent": {"Ce 4f": 28, "Ce 5d": 20, "Pt 5d": 19, "Al 3p": 13, "Si 3p": 12, "the rest": 8}, "states_at_the_fermi_level_per_eV_per_atom_of_its_element": {"Ce 5d": 0.68, "Ce 4f": 0.93, "Pt 5d": 0.31, "Al 3p": 0.42, "Si 3p": 0.4}}, "ground_state": {"method": "r²SCAN", "program": "our DFT code", "energy_above_hull_meV_per_atom": 0, "magnetic_order": "antiferromagnetic"}, "notes_on_the_results": {"notes": ["Within 1.5 eV of the Fermi level the density of states, per eV and atom and averaged over about 0.1 eV, is highest (4.70) at +1.40 eV. Within 1.5 eV of the Fermi level it is lowest (0.31) at −1.25 eV."]}, "run_times": {"this_property": ["Our DFT code, r²SCAN single point with density of states (20 atoms, 128 k-points, 896-point k-mesh for the density of states, spin-polarised): 82 s on 16 vCPUs (AMD EPYC)."]}}